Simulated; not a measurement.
{"material": "Zr(0001) on Zr-ended ZrB₂(0001) (aluminium diboride structure)", "family": "metal films on borides", "design": {"metal": "Zr(0001)", "substrate": "ZrB2(0001):Zr"}, "interface": "Zr(0001) on Zr-ended ZrB₂(0001) (aluminium diboride structure)", "metal_structure": "hcp", "model": "A clean film on a clean face, at 0 K. It is strained to a common cell with at least six of its atoms to a layer, and never to a smaller one or a multiple of that, even where the two lattices match, so it usually meets the face at many different sites. The work of adhesion is the work to part them, or twice the metal's surface energy if that is less. The contact angle follows from it by the Young–Dupré equation.", "method": "r²SCAN+rVV10 with PAW at 450 eV, in the DFT code. The learned potential PET-MAD searched for the face's reconstruction and the film's placing, and DFT relaxed the lowest that it found, with the ceramic's lower half held and the film's outer layers rigid. There is no dipole correction. Each material's crystal and surface energy, and an insulator's band edges, were calculated once beforehand, and aren't among this design's timed runs.", "check_against_measurements": {"summary": "The work of adhesion was compared with published wetting, mostly read at second hand (Samsonov 1973, Passerone 2006 and 2007, and others). Nearly all is of liquid drops, whose works were divided by 0.78, the median ratio of the liquids' measured tensions to the calculated surface energies. On 18 pairs, changes were 1.21 J/m² off, against 1.36 for predicting none. All 18 were calculated to wet fully, though 13 were measured at over 90°, perhaps on oxidised faces. Each value is then twice the metal's surface energy, whatever the substrate. With one disputed pair, Cu on TiB₂, the method is no better than predicting no change. The height is unchecked. Those pairs are all on TiB₂, ZrB₂ and HfB₂, so the other borides are unchecked, as are films of Sb, Bi and compounds.", "properties": {"work of adhesion": {"bar": "missed, with an error in a change of 1.21 J/m² where at most 0.45 was allowed, and 55% of signs right where 80% were needed", "least_change_taken_as_resolved": "1.3 J/m²"}}}, "work_of_adhesion_J_per_m2": 3.85, "work_to_part_J_per_m2": 3.85, "work_to_part_before_sides_relax_J_per_m2": 3.91, "work_to_part_by_PET_MAD_J_per_m2": 3.45, "contact_angle_degrees": 12, "metal_surface_energy_J_per_m2": 1.95, "ceramic_surface_energy_mean_of_both_faces_J_per_m2": 4.35, "first_layer_above_highest_ceramic_atom_angstrom": 2.8, "first_layer_to_nearest_ceramic_atom": {"Zr–B": {"least_angstrom": 4.49, "mean_angstrom": 4.6}, "Zr–Zr": {"least_angstrom": 2.95, "mean_angstrom": 3.08}}, "area_angstrom2": 60.7, "film_principal_strains": [-0.0215, -0.0215], "angle_as_laid_between_film_shortest_in_plane_bond_and_face_shortest_repeat_degrees": 21.8, "k_mesh": [4, 4, 1], "structure_relaxed_by_PET_MAD": {"cell_angstrom": [[-6.328, -5.48, 0.0], [1.582, -8.22, 0.0], [0.0, 0.0, 30.386]], "elements": ["B", "B", "B", "B", "B", "B", "B", "B", "B", "B", "B", "B", "B", "B", "Zr", "Zr", "Zr", "Zr", "Zr", "Zr", "Zr", "B", "B", "B", "B", "B", "B", "B", "B", "B", "B", "B", "B", "B", "B", "Zr", "Zr", "Zr", "Zr", "Zr", "Zr", "Zr", "B", "B", "B", "B", "B", "B", "B", "B", "B", "B", "B", "B", "B", "B", "Zr", "Zr", "Zr", "Zr", "Zr", "Zr", "Zr", "Zr", "Zr", "Zr", "Zr", "Zr", "Zr", "Zr", "Zr", "Zr", "Zr", "Zr", "Zr", "Zr", "Zr", "Zr", "Zr", "Zr", "Zr", "Zr", "Zr", "Zr", "Zr", "Zr", "Zr", "Zr", "Zr", "Zr", "Zr"], "positions_angstrom": [[-3.163, -9.134, 5.5], [-4.745, -6.394, 5.5], [-1.581, -6.393, 5.5], [-3.163, -3.653, 5.5], [0.001, -3.653, 5.5], [0.001, -9.134, 5.5], [-4.745, -11.874, 5.5], [-1.583, -10.046, 5.5], [-3.165, -7.306, 5.5], [-0.001, -7.306, 5.5], [-1.583, -4.566, 5.5], [-4.746, -10.046, 5.5], [-0.001, -1.826, 5.5], [-4.747, -4.566, 5.5], [-3.164, -10.96, 7.142], [-4.746, -8.22, 7.142], [-1.582, -8.22, 7.142], [-3.164, -5.48, 7.142], [0.0, -5.48, 7.142], [-1.582, -2.74, 7.142], [-4.746, -13.7, 7.142], [-3.164, -9.134, 8.954], [-4.746, -6.394, 8.954], [-1.582, -6.393, 8.954], [-3.164, -3.653, 8.954], [0.0, -3.653, 8.954], [0.0, -9.134, 8.954], [-4.746, -11.874, 8.954], [-1.582, -10.047, 8.954], [-3.164, -7.307, 8.954], [0.0, -7.307, 8.954], [-1.582, -4.567, 8.954], [-4.746, -10.047, 8.954], [0.0, -1.827, 8.954], [-4.746, -4.567, 8.954], [-3.162, -10.959, 10.731], [-4.745, -8.22, 10.727], [-1.58, -8.218, 10.727], [-3.162, -5.479, 10.73], [0.001, -5.479, 10.729], [-1.582, -2.738, 10.727], [-0.0, 0.003, 10.733], [-3.16, -9.131, 12.507], [-4.748, -6.392, 12.499], [-1.576, -6.392, 12.511], [-3.161, -3.659, 12.506], [-0.001, -3.651, 12.5], [-0.003, -9.129, 12.506], [-4.739, -11.866, 12.506], [-1.577, -10.042, 12.506], [-3.164, -7.309, 12.502], [-0.0, -7.296, 12.51], [-1.58, -4.566, 12.509], [-4.74, -10.047, 12.504], [-0.001, -1.823, 12.5], [-4.741, -4.566, 12.504], [-3.121, -10.955, 14.241], [-4.764, -8.228, 14.241], [-1.585, -8.207, 14.277], [-3.162, -5.521, 14.244], [0.016, -5.448, 14.266], [-1.582, -2.734, 14.255], [1.572, -8.207, 14.223], [-7.781, -18.11, 17.072], [-1.867, -15.863, 16.981], [-4.845, -17.121, 16.957], [-4.103, -10.781, 17.1], [-5.382, -20.29, 17.082], [-4.354, -13.996, 17.142], [-7.352, -15.147, 17.031], [-8.514, -16.536, 19.69], [-2.553, -14.187, 19.667], [-5.548, -15.398, 19.662], [-3.065, -17.289, 19.671], [-5.971, -18.501, 19.671], [-5.098, -12.268, 19.675], [-6.447, -21.661, 19.716], [-7.796, -18.235, 22.317], [-1.92, -15.886, 22.317], [-4.858, -17.06, 22.317], [-3.954, -10.797, 22.317], [-5.31, -20.192, 22.317], [-4.406, -13.929, 22.317], [-7.344, -15.103, 22.317], [-8.474, -16.538, 24.886], [-2.598, -14.19, 24.886], [-5.536, -15.364, 24.886], [-3.05, -17.321, 24.886], [-5.988, -18.496, 24.886], [-5.084, -12.233, 24.886], [-6.44, -21.627, 24.886]]}, "structure_relaxed_by_DFT": {"cell_angstrom": [[-6.328, -5.48, 0.0], [1.582, -8.22, 0.0], [0.0, 0.0, 30.386]], "elements": ["B", "B", "B", "B", "B", "B", "B", "B", "B", "B", "B", "B", "B", "B", "Zr", "Zr", "Zr", "Zr", "Zr", "Zr", "Zr", "B", "B", "B", "B", "B", "B", "B", "B", "B", "B", "B", "B", "B", "B", "Zr", "Zr", "Zr", "Zr", "Zr", "Zr", "Zr", "B", "B", "B", "B", "B", "B", "B", "B", "B", "B", "B", "B", "B", "B", "Zr", "Zr", "Zr", "Zr", "Zr", "Zr", "Zr", "Zr", "Zr", "Zr", "Zr", "Zr", "Zr", "Zr", "Zr", "Zr", "Zr", "Zr", "Zr", "Zr", "Zr", "Zr", "Zr", "Zr", "Zr", "Zr", "Zr", "Zr", "Zr", "Zr", "Zr", "Zr", "Zr", "Zr", "Zr"], "positions_angstrom": [[-3.163, -9.134, 5.5], [-4.745, -6.394, 5.5], [-1.581, -6.393, 5.5], [-3.163, -3.653, 5.5], [0.001, -3.653, 5.5], [0.001, -9.134, 5.5], [-4.745, -11.874, 5.5], [-1.583, -10.046, 5.5], [-3.165, -7.306, 5.5], [-0.001, -7.306, 5.5], [-1.583, -4.566, 5.5], [-4.746, -10.046, 5.5], [-0.001, -1.826, 5.5], [-4.747, -4.566, 5.5], [-3.164, -10.96, 7.142], [-4.746, -8.22, 7.142], [-1.582, -8.22, 7.142], [-3.164, -5.48, 7.142], [0.0, -5.48, 7.142], [-1.582, -2.74, 7.142], [-4.746, -13.7, 7.142], [-3.164, -9.134, 8.954], [-4.746, -6.394, 8.954], [-1.582, -6.393, 8.954], [-3.164, -3.653, 8.954], [0.0, -3.653, 8.954], [0.0, -9.134, 8.954], [-4.746, -11.874, 8.954], [-1.582, -10.047, 8.954], [-3.164, -7.307, 8.954], [0.0, -7.307, 8.954], [-1.582, -4.567, 8.954], [-4.746, -10.047, 8.954], [0.0, -1.827, 8.954], [-4.746, -4.567, 8.954], [-3.161, -10.961, 10.738], [-4.746, -8.222, 10.733], [-1.58, -8.22, 10.733], [-3.163, -5.482, 10.735], [0.002, -5.481, 10.735], [-1.582, -2.74, 10.733], [-0.0, 0.0, 10.74], [-3.16, -9.134, 12.509], [-4.747, -6.398, 12.507], [-1.579, -6.394, 12.511], [-3.161, -3.66, 12.508], [-0.001, -3.655, 12.503], [-0.002, -9.132, 12.508], [-4.741, -11.872, 12.509], [-1.579, -10.045, 12.507], [-3.163, -7.311, 12.503], [0.0, -7.302, 12.509], [-1.581, -4.569, 12.512], [-4.74, -10.049, 12.507], [-0.001, -1.829, 12.506], [-4.743, -4.57, 12.507], [-3.134, -10.961, 14.213], [-4.755, -8.233, 14.216], [-1.584, -8.212, 14.235], [-3.164, -5.509, 14.214], [0.012, -5.46, 14.228], [-1.586, -2.741, 14.224], [1.571, -8.218, 14.192], [-7.793, -18.125, 17.045], [-1.866, -15.844, 16.968], [-4.848, -17.085, 16.98], [-4.065, -10.748, 17.059], [-5.382, -20.253, 17.054], [-4.379, -13.961, 17.102], [-7.383, -15.11, 17.02], [-8.51, -16.53, 19.603], [-2.592, -14.182, 19.583], [-5.557, -15.377, 19.586], [-3.077, -17.302, 19.6], [-6.003, -18.48, 19.591], [-5.113, -12.234, 19.575], [-6.469, -21.636, 19.63], [-7.818, -18.228, 22.253], [-1.942, -15.88, 22.253], [-4.88, -17.054, 22.253], [-3.976, -10.791, 22.253], [-5.332, -20.186, 22.253], [-4.428, -13.923, 22.253], [-7.366, -15.097, 22.253], [-8.496, -16.532, 24.822], [-2.62, -14.184, 24.822], [-5.558, -15.358, 24.822], [-3.072, -17.315, 24.822], [-6.01, -18.489, 24.822], [-5.106, -12.226, 24.822], [-6.462, -21.621, 24.822]]}, "run_times": ["search of a film's placings with PET-MAD (91 atoms): 35 s on 16 vCPUs (AMD EPYC).", "r²SCAN+rVV10 relaxation of a slab, 5 runs (28 to 91 atoms): 36 to 249 s each on 16 vCPUs (AMD EPYC, Intel Xeon)."]}